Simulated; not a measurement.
{"formula": "Sc5CuAg4", "space_group": "P4/mmm", "property": "plasma frequency and Fermi velocity", "method": {"name": "r²SCAN", "program": "The DFT code and BoltzTraP2 26.3.1", "known_error": "In our tests on 28 metals, its plasma frequencies missed the measured ones by 13% in the median and were mostly too high, most of all in the magnets Fe and FeSn, at 1.7 and 2.6 times the measured."}, "notes": ["BoltzTraP2 interpolated the bands from 4704 irreducible k-points. The sums over the Fermi surface are at 300 K, without spin–orbit coupling. The plasma frequency is Drude's, unscreened. All electrons are taken to have one mean free path λ, which isn't calculated. Correlations that make electrons heavier are left out."], "values": {"plasma_frequency_eV": 4.89, "rms_fermi_velocity_1e5_m_per_s": 5.12, "resistivity_times_mean_free_path_1e-16_ohm_m2": 10.9, "lowest_plasma_frequency_eV": 4.6, "highest_plasma_frequency_eV": 5.03, "resistivity_times_mean_free_path_along_best_axis_1e-16_ohm_m2": 10.1, "resistivity_times_mean_free_path_along_worst_axis_1e-16_ohm_m2": 12.9}, "structure": {"cell": {"a": 3.368, "c": 17.033}, "sites": [["Sc", "1a", 0, 0, 0], ["Sc", "2g", 0, 0, 0.2043], ["Sc", "2g", 0, 0, 0.4092], ["Cu", "1d", 0.5, 0.5, 0.5], ["Ag", "2h", 0.5, 0.5, 0.1022], ["Ag", "2h", 0.5, 0.5, 0.3061]], "relaxed_in": "r²SCAN", "starting_structure": "a calculated one from the Alexandria database"}, "ground_state": {"method": "r²SCAN", "program": "dft", "energy_above_hull_meV_per_atom": 4, "magnetic_order": "none"}, "notes_on_the_results": {"notes": ["The plasma frequency is 5.03 eV in the ab plane and 4.60 along c, with a root mean square of 4.89. On their own k-mesh, these sums have 0.67 states per eV and atom at the Fermi level.", "The resistivity times λ is 10.1 × 10⁻¹⁶ Ω m² in the ab plane and 12.9 along c, with a harmonic mean of 10.9."]}, "run_times": {"this_property": ["r²SCAN single point with band energies (10 atoms, 256 k-points, bands at 56 k-points): 21 s on 4 vCPUs (AMD EPYC).", "r²SCAN single point with band energies, 15 runs (10 atoms, 256 k-points): from 9 s (bands at 128 k-points) to 30 s (bands at 941 k-points) on 16 vCPUs (AMD EPYC), summing to 5.4 min.", "BoltzTraP2, band interpolation and Boltzmann transport, 5 runs (10 atoms, 9 bands): from 7 s (56 irreducible k-points) to 26 s (1,810 irreducible k-points) on 4 vCPUs (Intel Xeon), summing to 61 s.", "BoltzTraP2, band interpolation and Boltzmann transport (10 atoms, 9 bands, 4,704 irreducible k-points): 98 s on 32 vCPUs (Intel Xeon).", "Together these used 2.4 vCPU-hours."]}}